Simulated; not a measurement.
{"formula": "RbGeTe3", "space_group": "P-1", "property": "orbital make-up of the electronic states", "method": {"name": "r²SCAN+rVV10, with Löwdin's projections of the states", "program": "our DFT code", "known_error": "In our tests on 61 crystals, our DFT code and VASP agreed within 0.05 eV on a centre and 1 point on a share nine times in ten, but another choice of orbitals often changes a share by 10 to 60% of itself, and typically moves a centre by 0.1 eV, or by 0.3 for an early metal's d and 0.7 for a metal's p."}, "notes": ["Our DFT code projects the states on free atoms' orbitals, made orthogonal by Löwdin's method, and our own script averages over energy, so counts and shares are approximate.", "A shell's centre is the mean energy of the middle 80% of its filled states, over all its element's atoms, and its marks are the means around their 10% and 90% points. Its count includes its share of the bonds, so a formally empty shell has one too.", "Energies are from the valence-band top, and states are counted down to −17 eV. A shell may have gaps between its marks, so its centre is a mean and needn't be a level. Weight in a distant band can pull a mark far out, and the centre too.", "The shares of the highest filled and the lowest empty state are means over any states that are degenerate with them. Those within 0.3 eV can differ, since a flatter band nearby can outweigh that state.", "The rest of the states lies in shells that aren't named, such as most elements' outer s, or in no orbital, as between the atoms. Most metals' empty p shells aren't projected on, so their neighbours' counts and shares take in part of that weight.", "These states are calculated without spin–orbit coupling, which would split Rb 4p and Te 5p.", "The remaining notes are on the crystal's structure and ground state.", "The crystal lies 8 meV per atom above another structure of this formula, one built by analogy with a form of CsSiTe₃, in space group Cc.", "Without spin–orbit coupling, a narrow gap in r²SCAN+rVV10 of a compound of Sb, Te, Hg or Tl can be too wide as well as too narrow."], "values": {"filled_shells": {"Rb 4p": {"electrons_per_atom": 6.0, "centre_eV": -11.15, "lower_mark_eV": -11.4, "upper_mark_eV": -10.9}, "Ge 4s": {"electrons_per_atom": 1.4, "centre_eV": -9.08, "lower_mark_eV": -12.8, "upper_mark_eV": -5.6}, "Ge 4p": {"electrons_per_atom": 2.5, "centre_eV": null, "lower_mark_eV": null, "upper_mark_eV": -1.8}, "Te 5s": {"electrons_per_atom": 1.8, "centre_eV": -10.56, "lower_mark_eV": -12.5, "upper_mark_eV": -6.1}, "Te 5p": {"electrons_per_atom": 4.4, "centre_eV": -2.04, "lower_mark_eV": -5.0, "upper_mark_eV": -0.4}}, "shares_within_0.3_eV_of_the_valence_band_top_percent": {"Te 5p": 93, "Ge 4p": 2, "Te 5s": 1, "Ge 4s": 1, "the rest": 3}, "shares_within_0.3_eV_of_the_conduction_band_bottom_percent": {"Te 5p": 62, "Ge 4s": 20, "Ge 4p": 9, "Te 5s": 3, "the rest": 6}, "shares_of_the_highest_filled_state_percent": {"Te 5p": 96, "Te 5s": 2, "the rest": 2}, "shares_of_the_lowest_empty_state_percent": {"Te 5p": 62, "Ge 4s": 22, "Ge 4p": 6, "Te 5s": 3, "the rest": 7}}, "structure": {"cell": {"a": 7.327, "b": 7.698, "c": 8.01, "alpha": 103.85, "beta": 115.27, "gamma": 102.32}, "sites": [["Rb", "2i", 0.222, 0.2056, 0.3229], ["Ge", "2i", 0.1453, 0.4396, 0.881], ["Te", "2i", 0.2169, 0.6208, 0.6657], ["Te", "2i", 0.267, 0.7038, 0.2239], ["Te", "2i", 0.3006, 0.1745, 0.8838]], "relaxed_in": "r²SCAN+rVV10", "starting_structure": "a calculated one from the Alexandria database"}, "ground_state": {"method": "r²SCAN+rVV10", "program": "our DFT code", "energy_above_hull_meV_per_atom": 8, "magnetic_order": "none"}, "notes_on_the_results": {"notes": ["Part of Ge 4p lies far down, among the s bands, which pull its lower mark down to −11.1 eV, and can pull its centre too, which comes out at −4.54 eV, so neither is given as a value.", "The highest energy at which Rb 4p holds most of the states is −10.93 eV, with no empty range between that and the next filled states."]}, "run_times": {"this_property": ["Our DFT code, r²SCAN+rVV10 single point with density of states (10 atoms, 5×5×5 k-mesh, 648-point k-mesh for the density of states): 1.9 min on 16 vCPUs (Intel Xeon)."]}}